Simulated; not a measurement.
{"formula": "ZrIrSn", "space_group": "P-62m", "property": "orbital make-up of the electronic states", "method": {"name": "r²SCAN, with Löwdin's projections of the states", "program": "our DFT code", "known_error": "In our tests on 61 crystals, our DFT code and VASP agreed within 0.05 eV on a centre and 1 point on a share nine times in ten, but another choice of orbitals often changes a share by 10 to 60% of itself, and typically moves a centre by 0.1 eV, or by 0.3 for an early metal's d and 0.7 for a metal's p."}, "notes": ["Our DFT code projects the states on free atoms' orbitals, made orthogonal by Löwdin's method, and our own script averages over energy, so counts and shares are approximate.", "A shell's centre is the mean energy of the middle 80% of its filled states, over all its element's atoms, and its marks are the means around their 10% and 90% points. Its count includes its share of the bonds, so a formally empty shell has one too.", "Energies are from the Fermi level, and states are counted down to −12 eV, or −17 for Zr 4d, Sn 5s and Sn 5p. A shell may have gaps between its marks, so its centre is a mean and needn't be a level. Weight in a distant band can pull a mark far out, and the centre too.", "Densities of states are of both spins, and are converged to about 5%, except beside narrow peaks and in dips. Those at the Fermi level are averaged over about 0.1 eV, so beside a steep edge they take in its tail.", "The rest of the states lies in shells that aren't named, such as most elements' outer s, or in no orbital, as between the atoms. Most metals' empty p shells aren't projected on, so their neighbours' counts and shares take in part of that weight.", "These states are calculated without spin–orbit coupling, which would split Ir 5d and Sn 5p.", "The remaining notes are on the crystal's structure and ground state.", "A real form can lie above another if it is made at high pressure or temperature. DFT can also misrank two forms, as r²SCAN puts rutile above anatase, and hcp Co above bcc."], "values": {"filled_shells": {"Zr 4d": {"electrons_per_atom": 3.0, "centre_eV": -2.82, "lower_mark_eV": -6.1, "upper_mark_eV": -0.6}, "Ir 5d": {"electrons_per_atom": 8.1, "centre_eV": -3.19, "lower_mark_eV": -4.9, "upper_mark_eV": -1.5}, "Sn 5s": {"electrons_per_atom": 1.3, "centre_eV": -8.64, "lower_mark_eV": -10.4, "upper_mark_eV": -4.0}, "Sn 5p": {"electrons_per_atom": 2.9, "centre_eV": -3.8, "lower_mark_eV": -6.6, "upper_mark_eV": -0.9}}, "states_at_the_fermi_level_per_eV_per_atom": 0.15, "mean_states_per_eV_per_atom_in_ranges_from_the_fermi_level": {"−1.5 to 0 eV": 0.54, "−0.3 to 0 eV": 0.24, "0 to 0.3 eV": 0.17, "0 to 1.5 eV": 0.64}, "shares_at_the_fermi_level_percent": {"Zr 4d": 41, "Ir 5d": 28, "Sn 5p": 12, "Sn 5s": 1, "the rest": 17}, "states_at_the_fermi_level_per_eV_per_atom_of_its_element": {"Zr 4d": 0.18, "Ir 5d": 0.12, "Sn 5s": 0.005, "Sn 5p": 0.055}}, "structure": {"cell": {"a": 7.314, "c": 3.745}, "sites": [["Zr", "3f", 0.3956, 0, 0], ["Ir", "1a", 0, 0, 0], ["Ir", "2d", "1/3", "2/3", 0.5], ["Sn", "3g", 0.7336, 0, 0.5]], "relaxed_in": "r²SCAN", "starting_structure": "a measured one from the Crystallography Open Database"}, "ground_state": {"method": "r²SCAN", "program": "our DFT code", "energy_above_hull_meV_per_atom": 18, "magnetic_order": "none"}, "notes_on_the_results": {"notes": ["Within 1.5 eV of the Fermi level the density of states, per eV and atom and averaged over about 0.1 eV, is highest (1.39) at +1.05 eV. It stays above half of that from +0.88 to +1.28 eV. Within 1.5 eV of the Fermi level it is lowest (0.15) at the Fermi level.", "The remaining notes are on the crystal's structure and ground state.", "The crystal lies 18 meV per atom above another structure of this formula, one from the Materials Project in space group P-62c."]}, "run_times": {"this_property": ["Our DFT code, r²SCAN single point with density of states (9 atoms, 360 k-points, 2,178-point k-mesh for the density of states): 24 s on 16 vCPUs (AMD EPYC)."]}}